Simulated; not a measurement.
{"formula": "NbN", "space_group": "Fm-3m", "property": "the elastic constants, and the bulk, shear and Young's moduli", "method": {"name": "small strains, starting from the crystal as relaxed in PBE", "program": "our DFT code", "run_in": "PBE", "as_run": ["Our DFT code strained the relaxed crystal, in PBE."], "in_general": "The cell is strained slightly along each independent direction, its atoms are relaxed, and the elastic constants are read from the stresses, in the ground state's own method and magnetic order. The moduli are Hill's means for a dense polycrystal at 0 K. They say how a perfect crystal gives at first, and nothing of when it yields or breaks. Our DFT code, VASP or ABINIT gives the forces and stresses, and our own scripts fit the constants to them. Outside our DFT code they also relax the atoms, and they correct VASP's stress for its cutoff."}, "notes": ["Our DFT code strained the relaxed crystal, in PBE."], "caution": "Some of these results are doubtful; see the notes after them.", "structure": {"cell": {"a": 4.421}, "sites": [["Nb", "4a", 0, 0, 0], ["N", "4b", 0.5, 0.5, 0.5]], "relaxed_in": "PBE", "starting_structure": "a measured one from the Crystallography Open Database"}, "values": {"bulk_modulus_in_GPa": 310, "shear_modulus_in_GPa": 128, "Young's_modulus_in_GPa": 338}, "notes_on_the_results": {"notes": ["Elastic constants in GPa (atoms relaxed under strains of about 2%): C₁₁ = 669, C₁₂ = 130, C₄₄ = 73.8.", "A polycrystal, by Hill's mean: bulk modulus 310 GPa, shear modulus 128 GPa, Young's modulus 338 GPa, Poisson's ratio 0.32. The crystal is so anisotropic that the mean is only a rough guide, since Reuss's and Voigt's bounds put the shear modulus between 104 and 152 GPa."]}, "run_times": {"this_calculation": ["Our DFT code, PBE relaxation in a fixed cell for the elastic constants, 2 runs (2 atoms, 26×26×26 k-mesh, 1 step): 2 to 3 s each on 16 vCPUs (AMD EPYC)."]}}